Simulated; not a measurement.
{"formula": "TbNi2P2", "space_group": "I4/mmm", "property": "electric field gradients and quadrupole couplings", "method": {"name": "r²SCAN", "program": "our DFT code", "known_error": "In our tests on 74 crystals, 83 quadrupole couplings of various elements lay typically 10% from the measured ones, and within 25% four times in five, though small ones can be far off."}, "notes": ["The gradients are for atoms at rest. Vzz is the tensor's principal value of largest size. A coupling is the size of eQVzz/h, for the isotope's tabulated quadrupole moment Q (Stone, IAEA, INDC(NDS)-0833, 2021).", "The gradient at Ni is less sure than the known error says. In our repeats of gradients over 0.3 × 10²¹ V/m² that passed our other checks, our DFT code's and VASP's sizes differed by over a quarter at 17 of 48 sites of Ni and 12 of 44 of Ir, against 4% of all others.", "In our tests on five metals of lanthanides with 4f in the core, each relaxed in both codes, our DFT code's and VASP's gradients at atoms other than the lanthanide and Pt differed by up to a quarter, and small ones and their asymmetries by more.", "Any hyperfine field from the 4f moments of Tb is left out.", "The remaining notes are on the crystal's structure and ground state.", "Tb is calculated as trivalent, with its 4f electrons held in the core, so their moment and levels are left out. Its PAW file is pslibrary's, regenerated with an added f projector that was set by agreement with VASP."], "caution": "Some of these results are doubtful; see the notes after them.", "structure": {"cell": {"a": 3.868, "c": 9.324}, "sites": [["Tb", "2a", 0, 0, 0], ["Ni", "4d", 0, 0.5, 0.25], ["P", "4e", 0, 0, 0.3752]], "relaxed_in": "r²SCAN", "starting_structure": "a measured one from the Crystallography Open Database"}, "values": {"sites": {"Tb": {"Vzz_1e21_V_per_m2": null}, "Ni": {"Vzz_1e21_V_per_m2": 1.28, "asymmetry": 0.0, "Vzz_axis": "along c", "isotope": "61Ni", "quadrupole_coupling_size_MHz": 5.0, "highest_NQR_line_MHz": 2.5}, "P": {"Vzz_1e21_V_per_m2": 6.45, "asymmetry": 0.0}}}, "ground_state": {"method": "r²SCAN", "program": "our DFT code", "energy_above_hull_meV_per_atom": 0, "magnetic_order_without_4f_moments": "none"}, "repeats": [{"of": "a calculation of field gradients", "report": ["Where the record gives no value, any figure that this repeat has for it isn't a value either.", "Electric field gradients at Ni, by VASP in r²SCAN, for the crystal at rest. Vzz is the tensor's principal value of largest size, in 10²¹ V/m², and η its asymmetry. C_Q is the size of eQVzz/h, for ⁶¹Ni, which has spin 3/2 and Q = +162 mb. Every atom is held where it was in our DFT code's calculation of the field gradients.", "Ni: Vzz = +0.91 along c and η = 0, so ⁶¹Ni has C_Q = 3.55 MHz and its NQR line at 1.77 MHz.", "Vzz at other sites: Tb −2.56, P +6.41. Vzz at Tb is unsure, since the 4f electrons are frozen as a round shell, which leaves out their own gradient.", "In our tests in r²SCAN, gradients of under 10²¹ V/m² differed between the two codes by 0.09 × 10²¹ or more at one site in ten.", "The f projector that our DFT code uses for Tb was set by agreement with VASP, so the two codes aren't wholly independent here.", "The number of sites follows from the structure, which the repeat holds, so it isn't checked."]}], "notes_on_the_results": {"notes": ["In 10²¹ V/m², Vzz comes out as −3.26 (asymmetry 0.00) at Tb. That isn't given as a value, since the 4f electrons are frozen as a round shell, which leaves out their own gradient.", "By Löwdin's projections, Ni's d orbitals hold 8.94 electrons, and dxy + dx²−y² − (dxz + dyz)/2 − dz² is +0.06, with z along the axis of Vzz. These counts move charge from anions to cations, so they compare only between sites with like neighbours, and to about 0.03 electron. A positive imbalance makes Vzz more positive, but uneven p orbitals, which aren't counted, often outweigh it.", "At P, a coarser mesh of k-points may change the gradient by up to a quarter, or by 0.04 × 10²¹ V/m² where it is small."]}, "run_times": {"this_property": ["Our DFT code, r²SCAN single point with electric field gradients, 2 runs (5 atoms): 12 s (3,087 k-points) and 25 s (5,400 k-points) on 4 vCPUs (AMD EPYC).", "Our DFT code, r²SCAN single point (5 atoms, 1,600 k-points): 10 s on 4 vCPUs (AMD EPYC).", "Together these used 3.1 vCPU-minutes."]}}